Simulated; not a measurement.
{"formula": "LiTlCdO3", "space_group": "P2_1/m", "property": "relaxed structure and formation energy", "method": {"name": "r²SCAN", "program": "our DFT code", "known_error": "On oxides and halides in our tests, it missed measured formation enthalpies by 0.07 eV per atom and volumes by 1% on average. Its competing phases and elements may have used any of our builds. Put on one zero, their energies agreed within 0.13 meV per atom in nine of ten, but about one magnetic run in fifty ended in another state."}, "notes": ["A learned potential took the relaxation's first steps, and DFT finished it. No distortion of lower symmetry was looked for, except any that an order of spins or orbitals brings, so the crystal may be unstable against one.", "The values with spin–orbit coupling rest on a further run, with no atom moved. All the others leave it out. In our tests on six compounds, our DFT code and VASP differed by 0.01 eV per atom on average in the coupling's effect on the formation energy.", "The hull is built from a list of measured and predicted phases of these elements, in the same method. Most of those were relaxed by a learned potential and then loosely by DFT, which in a few left the potential's cell as it was.", "Without spin–orbit coupling, which lowers free atoms of Tl, Pb, Bi and Po, the cohesive energy is too high.", "A label such as O1 counts that element's sites, in the structure's order.", "The formation energy is relative to bcc Li, hcp Tl, hcp Cd and O₂ molecules.", "Our list of phases has no other structure of this formula, so none was compared.", "The gap of an oxide of Zn, Cd, In or tetravalent Sn in r²SCAN is often half the real one."], "caution": "Some of these results are doubtful; see the notes after them.", "values": {"formation_energy_eV_per_atom": -1.223, "energy_above_hull_meV_per_atom": 48, "cohesive_energy_eV_per_atom": 3.43, "band_gap_eV": 0.67, "gap_is_direct": true, "least_direct_gap_eV": 0.67, "density_g_per_cm3": 8.3, "volume_Å3_per_atom": 12.4, "magnetic_order": "none", "formation_energy_with_spin_orbit_eV_per_atom": -1.207, "band_gap_with_spin_orbit_eV": 0.66, "least_direct_gap_with_spin_orbit_eV": 0.66, "dimensions_of_bonding": 3, "is_polar": false, "nearest_neighbours_Å": {"Li–O": 2.06, "Tl–O": 2.21, "Cd–O": 2.25}, "neighbours": {"Li": "6 O (5 at 2.06 to 2.38 and 1 at 2.77 Å) [LiO₆ octahedron, uneven bonds, angles 80 to 100°]", "Tl": "6 O at 2.21 to 2.52 Å [TlO₆ octahedron, uneven bonds, angles 84 to 101°]", "Cd": "6 O at 2.25 to 2.41 Å [CdO₆ octahedron, angles 86 to 93°]", "O1": "3 Tl (2 at 2.37 and 1 at 2.52 Å) and 3 Cd (1 at 2.39 and 2 at 2.41 Å)", "O2": "2 Tl at 2.21 Å, 1 Cd at 2.25 Å and 3 Li (2 at 2.38 and 1 at 2.77 Å)", "O3": "3 Li (1 at 2.06 and 2 at 2.15 Å), 1 Tl at 2.24 Å and 2 Cd at 2.29 Å"}, "shortest_distances_of_other_pairs_Å": {"Li–Li": 2.8, "Li–Cd": 2.97, "Li–Tl": 3.19, "Tl–Tl": 3.29, "Cd–Cd": 3.29, "Tl–Cd": 3.34}, "lowest_mixture_of_other_formulas": [{"formula": "LiTlO2", "space_group": "P4/nmm", "share_of_atoms": 0.667, "formation_energy_eV_per_atom": -1.279, "structure_is_from": "our own calculations"}, {"formula": "CdO", "space_group": "Fm-3m", "share_of_atoms": 0.333, "formation_energy_eV_per_atom": -1.257, "structure_is_from": "the Materials Project"}], "energy_above_that_mixture_meV_per_atom": 48}, "structure": {"cell": {"a": 5.855, "b": 3.286, "c": 7.733, "beta": 91.4}, "sites": [["Li", "2e", 0.1936, 0.25, 0.0052], ["Tl", "2e", 0.5827, 0.25, 0.3012], ["Cd", "2e", 0.9214, 0.25, 0.6767], ["O", "2e", 0.2594, 0.25, 0.5095], ["O", "2e", 0.6023, 0.25, 0.832], ["O", "2e", 0.9102, 0.25, 0.1583]], "relaxed_in": "r²SCAN", "before_relaxation": {"source": "a calculated one from the Alexandria database", "space_group": "P2_1/m", "cell": {"a": 5.937, "b": 3.329, "c": 7.876, "beta": 91.52}, "sites": [["Li", "2e", 0.197, 0.25, 0.0047], ["Tl", "2e", 0.5829, 0.25, 0.3029], ["Cd", "2e", 0.9221, 0.25, 0.6784], ["O", "2e", 0.2588, 0.25, 0.5099], ["O", "2e", 0.6014, 0.25, 0.8313], ["O", "2e", 0.908, 0.25, 0.1571]]}}, "notes_on_the_results": {"notes": ["With a gap as narrow as this crystal's, r²SCAN can put the wrong valley lowest, as it does in Ge.", "Through its 6 O, Li shares edges with 6 Li, 3 Tl and 3 Cd, and corners with 3 Tl and 3 Cd. Through its 6 O, Tl shares edges with 3 Li, 4 Tl and 5 Cd, and corners with 3 Li and 3 Cd. Through its 6 O, Cd shares edges with 3 Li, 5 Tl and 4 Cd, and corners with 3 Li and 3 Tl.", "No moments survive from a start with parallel spins.", "The band gap is direct, at Γ."]}, "run_times": {"relaxation_and_ground_state": ["The learned potential PET-MAD, first guess at the structure, which DFT may not use (12 atoms): 13 s on 4 vCPUs (AMD EPYC).", "Our DFT code, r²SCAN single point, 4 runs (12 atoms): from 11 s (90 k-points) to 24 s (288 k-points) on 4 vCPUs (Intel Xeon), summing to 74 s.", "Our DFT code, r²SCAN relaxation (12 atoms, 120 k-points, 5 steps): 6 s on 16 vCPUs (AMD EPYC).", "Our DFT code, r²SCAN single point with band energies (12 atoms, 144 k-points, bands at 243 k-points): 11 s on 16 vCPUs (Intel Xeon).", "Our DFT code, r²SCAN single point with band energies (12 atoms, 144 k-points, bands at 11 k-points): 16 s on 4 vCPUs (Intel Xeon).", "Our DFT code, r²SCAN+SOC single point with band energies (12 atoms, 90 k-points, bands at 12 k-points): 9 s on 16 vCPUs (Intel Xeon).", "Together these used 14 vCPU-minutes."]}}